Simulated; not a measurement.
{"step": "Ru(acac)2(CO)2* → Ru(CH3C(O)CHC(CH2)O)(acac)(CO)2* + H*", "covered_by": "CH3*, 7 in the cell, or 4.1 a nm²", "abbreviations": {"acac": "acetylacetonate, C5H7O2"}, "face": "Ru(10-15)", "about": "Part of a network of reactions for the thermal atomic layer deposition of Ru on itself. The slab was cut from the crystal at rev-vdW-DF2's lattice (a = 2.711, c = 4.276 Å), and is 7.2 Å thick, with its lowest 50% of atoms held. It has narrow (0001) terraces, between steps of both close-packed sorts. In rev-vdW-DF2's tests of this slab with Cl, CO and an adatom, a finer k-mesh than the energies' moved an energy of adsorption by up to 0.01 eV (0.6%), a wider cell (where the site was the same) by 0.01 eV (0.6%), and more held layers by 0.13 eV (7.0%), where the percentages are of those energies' mean size.", "method": "Plane-wave PAW DFT in our DFT code. rev-vdW-DF2 made the structures and vibrations, from starts that learned potentials proposed, and r²SCAN+rVV10, optB88-vdW and RPBE are single points on those structures. optB88-vdW is close kin to rev-vdW-DF2, so their agreement shows little. RPBE has no dispersion, so it binds large fragments too weakly, to the slab and to each other. A star marks what is adsorbed. Energies are electronic, with no zero-point energy unless they say so. PET-MAD ran with D3 dispersion. The slab is Ru100, with its lowest 50 atoms held, in a cell of 1.69 nm² by 27.5 Å, with a dipole correction. Its k-mesh is 2×2 shifted for structures and 2×2 shifted for energies, which are extrapolated from a Gaussian smearing of 0.2 eV. Each energy had a search for lower electronic states. rev-vdW-DF2's also tested for a magnet, and the other methods have spin only where it found one. In a bond or a structure the slab's atoms are marked (s) and the layer's (l), and z is from the slab's highest atom under the layer alone. Atoms count as bonded within 1.22 times the sum of their covalent radii plus 0.1 Å, and hollows of different stacking aren't told apart. Wavenumbers are with the slab held still, so by the reduced mass the stretch of a bond to one of its atoms is too low, by up to about half where that atom is much the lighter. The layer is held still too, so the stretch of a heavy atom's bond to one of its light atoms can be several times too low. The layer's copies are spectators, and whatever the equation names is added to them. Every structure has that same count, which stay whole on the slab but are arranged anew, and its energy is taken against the layer alone, as its own search arranged it, which needn't be the lowest way. What is added can squeeze the spectators into the rest of a small cell, which can cost more than on a wide face at this coverage. Only a metal atom that is added, bare or in a complex, may bond to spectators, and not if one of its ligands is their like. Any other bond to one counts as another species, and so as another step. Whether such a layer would form, or last at a process's temperature, isn't tested here. Each reactant and product is at its lowest found, in a cell of its own with the whole layer. But Ru(acac)2(CO)2* was sought by landing the free molecule, so a lower form may lie behind a barrier. A path may pass through such a form, and the values still count from the given one.", "the_layer_alone_in_rev-vdW-DF2": {"copies_by_their_bonds": {"C to 2 Ru; H to 1 Ru": 2, "C to 2 Ru": 2, "C to 3 Ru": 2, "C to 1 Ru": 1}}, "search": "The learned potential PET-MAD began 18 scans and 40 guesses with the bonds half made, tried tops in 64 further arrangements of the spectators, and refined the lowest. A further search put DFT's top on the clean face among the spectators. DFT tried only the lowest few paths, and a lower one may exist. Moves between sites, of the spectators too, are taken to be faster than the step.", "known_errors": ["Against 15 barriers of small molecules on Ru, Rh, Ir and NiAl, derived from measurements (three are those of functionals that match molecular beams, one of them RPBE), the mean absolute error was 0.41 eV (46% of the mean size) in rev-vdW-DF2, 0.50 (55%) in r²SCAN+rVV10, 0.35 (39%) in optB88-vdW and 0.16 (18%) in RPBE. On average rev-vdW-DF2 put the 7 from the gas 0.56 eV (77%) too low, the 5 splittings on the surface 0.29 eV (31%) too low and the 3 recombinations 0.28 eV (22%) too high. In rev-vdW-DF2, 29 differences between them of over 0.2 eV (0.87 on average) were 58% off, and 86% had the right sign. So rev-vdW-DF2 missed our pass mark (0.2 eV and 25%, with differences under 50% off and 85% right in sign). RPBE met it. Trends between faces are barely tested. No measured case had a halogen, a precursor or a large ligand, or was on Mo or a silicide.", "In all 26 whole reactions that were checked against tabulated enthalpies (of metal halides, carbonyls and RuO₄), all four methods put the way from the gaseous precursor to the film too far uphill, by a mean 1.6 to 1.9 eV a molecule (47% to 57% of the mean size). Their spread doesn't show this error, and how it's shared among the steps is unknown.", "That check is of clean faces. Among spectators only two values were checked, water's binding among O on Ru and CO's barrier to burning among O on Rh (with 0.44 of a layer, against the measured 0.5), and the mean absolute error was 0.18 eV (20% of the mean size) in rev-vdW-DF2, 0.33 (37%) in r²SCAN+rVV10, 0.18 (21%) in optB88-vdW and 0.27 (30%) in RPBE. These are too few for a pass.", "A lower arrangement may exist. A fragment that is no step's reactant has seldom had such a start.", "Of 161 random states and tops on covered faces, a search twice as long from another seed found one lower by over 0.1 eV for 29 (18%), by 1.12 eV at most, and only a higher one for 25. It found one for 1 of the 2 that had none.", "In 14 random cases with no spin in the narrower cells, VASP's r²SCAN+rVV10 gave the saddles' heights over their two ends within 0.008 eV of this program's on average (1.0% of their mean size), and 0.04 eV at worst."], "outcome": "The top is a saddle that was converged on DFT's forces, with a negative curvature along its mode. DFT relaxations from its two sides gave the structures before and after it. Those could stop at 0.05 eV/Å, so either may be a shelf and no true minimum.", "top_above_the_reactants_eV": {"covered": {"rev-vdW-DF2": 0.76, "r²SCAN+rVV10": 0.69, "optB88-vdW": 0.68, "RPBE": 1.48, "range": "0.80 eV, 89% of their mean size (0.08 eV without RPBE)"}, "clean": {"rev-vdW-DF2": 0.51, "r²SCAN+rVV10": 0.34, "optB88-vdW": 0.56, "RPBE": 1.11}}, "top_above_the_free_molecule_eV": {"covered": {"rev-vdW-DF2": -1.85, "r²SCAN+rVV10": -2.54, "optB88-vdW": -1.86, "RPBE": 3.0, "range": "5.54 eV, 240% of their mean size (0.69 eV without RPBE)", "signs": "differ, but only by RPBE's"}, "clean": {"rev-vdW-DF2": -3.11, "r²SCAN+rVV10": -3.93, "optB88-vdW": -2.97, "RPBE": 0.76}}, "rise_of_the_top_from_the_clean_face_eV": {"rev-vdW-DF2": 1.26, "r²SCAN+rVV10": 1.39, "optB88-vdW": 1.12, "RPBE": 2.24, "range": "1.12 eV, 75% of their mean size (0.27 eV without RPBE)", "signs": "agree"}, "rates": {"about": "By transition-state theory, at kT/h over the highest in free energy of the top and the two sides, with no tunnelling, diffusion or count of equivalent paths. Where two fragments meet, a constant is per site, and is to be multiplied by both coverages. The adsorbate's atoms vibrate harmonically on a rigid slab, with imaginary modes and those under 50 cm⁻¹ raised to that, which understates the entropy of what is loosely bound. They leave out the layer's own vibrations and the entropy of its arrangements. The products apart have no energy here, so no rise to them is counted.", "°C": [200, 300, 400], "forward": {"rev-vdW-DF2_zero_point_change_to_the_top_eV": -0.17, "rev-vdW-DF2_prefactor_over_the_top_at_300_°C_per_s": "5.5e+11", "log10_rate_constant_per_s": {"rev-vdW-DF2": [5.4, 6.6, 7.4], "r²SCAN+rVV10": [6.1, 7.2, 7.9], "optB88-vdW": [6.3, 7.3, 8.0], "RPBE": [-2.3, 0.2, 2.0], "range": [8.6, 7.1, 6.0], "range_without_RPBE": [0.9, 0.7, 0.6]}}, "from_the_gas": {"about": "Of an ideal gas that is trapped at every collision, and then either leaves or takes this step, on 15 sites a nm². It assumes a free way to where the path begins, which may be a ready hole in the layer, so the real chance may be orders of magnitude lower.", "collisions_per_site_and_s_at_10_Pa": [4300.0, 3900.0, 3600.0], "log10_chance_per_collision_if_the_way_in_is_free": {"rev-vdW-DF2": [0.0, 0.0, 0.0], "r²SCAN+rVV10": [0.0, 0.0, 0.0], "optB88-vdW": [0.0, 0.0, 0.0], "RPBE": [-40.2, -34.9, -31.2], "range": [40.2, 34.9, 31.2], "range_without_RPBE": [0.0, 0.0, 0.0]}}}, "in_rev-vdW-DF2": {"apart": {"Ru(acac)2(CO)2*": "Ru to 2 Ru; C to 1 Ru (×3); O to 1 Ru (×3); C to 3 Ru"}, "along_the_path": {"before": {"eV_against_the_top_on_the_structures_mesh": -0.3, "parting_C11–H14_Å": 1.11, "bonded": "Ru to 1 Ru; C to 1 Ru (×6); O to 1 Ru (×4)"}, "top": {"eV_against_the_top_on_the_structures_mesh": 0.0, "parting_C11–H14_Å": 1.44, "bonded": "Ru to 1 Ru; C to 2 Ru; O to 1 Ru (×4); C to 1 Ru (×5); H to 1 Ru"}, "after": {"eV_against_the_top_on_the_structures_mesh": -0.61, "parting_C11–H14_Å": 2.34, "bonded": "Ru to 1 Ru; C to 1 Ru (×6); O to 1 Ru (×4); H to 3 Ru"}}, "at_the_top": {"bonds_to_the_slab_Å": {"Ru1–Ru(s)": [2.88], "C6–Ru(s)": [2.47, 2.54], "O7–Ru(s)": [2.08], "C8–Ru(s)": [2.18], "C11–Ru(s)": [2.32], "H14–Ru(s)": [1.71], "O15–Ru(s)": [2.06], "C22–Ru(s)": [2.24], "C24–Ru(s)": [2.14], "O29–Ru(s)": [2.11], "C30–Ru(s)": [1.94], "O31–Ru(s)": [2.29]}, "own_bonds_Å": {"C2–C6": 1.51, "Ru1–O7": 2.17, "C6–O7": 1.36, "C6–C8": 1.43, "C8–C10": 1.44, "C10–C11": 1.47, "Ru1–O15": 2.27, "C10–O15": 1.35, "C16–C20": 1.51, "Ru1–O21": 2.17, "C20–O21": 1.27, "C20–C22": 1.44, "C22–C24": 1.49, "C24–C25": 1.52, "Ru1–O29": 2.1, "C24–O29": 1.37, "Ru1–C30": 2.05, "C30–O31": 1.23, "Ru1–C32": 1.82, "C32–O33": 1.16}, "bader_charge_e": -1.51, "bader_charges_e": {"Ru1": 1.17, "C2": 0.04, "C6": 0.48, "O7": -1.04, "C8": -0.12, "C10": 0.55, "C11": -0.12, "O15": -1.08, "C16": 0.01, "C20": 0.78, "O21": -1.09, "C22": -0.17, "C24": 0.43, "C25": 0.03, "O29": -1.01, "C30": 0.57, "O31": -1.11, "C32": 0.98, "O33": -1.1}, "work_function_eV": {"the_layer_alone": 4.22, "with_it": 4.11}, "wavenumbers_cm-1": "893i 65 69 78 84 97 111 113 127 138 159 163 170 172 187 194 201 217 219 232 254 257 273 280 291 309 322 360 362 374 389 393 420 422 453 467 487 491 497 523 530 544 550 594 615 618 662 669 775 794 842 848 860 874 901 960 983 984 997 999 1004 1067 1083 1103 1107 1174 1211 1218 1261 1278 1336 1338 1351 1353 1365 1406 1412 1413 1420 1422 1426 1438 1451 1490 1702 1969 2887 2899 2914 2944 2986 2990 2998 3006 3017 3034 3050 3056 3071", "to_the_nearest_spectators_Å": ["H28–H(l) 2.04", "H9–H(l) 2.19", "H17–H(l) 2.22"], "structure_Å": "Ru1 0.00 0.00 1.77; C2 -2.61 -3.39 2.71; H3 -2.45 -3.05 3.75; H4 -3.59 -3.02 2.38; H5 -2.61 -4.49 2.70; C6 -1.50 -2.84 1.84; O7 -1.57 -1.50 1.65; C8 -0.28 -3.57 1.72; H9 -0.19 -4.48 2.31; C10 0.95 -3.05 1.17; C11 2.18 -3.84 1.23; H12 2.12 -4.69 1.93; H13 3.06 -3.20 1.42; H14 2.89 -4.52 0.17; O15 1.06 -1.76 0.79; C16 3.56 -1.65 3.76; H17 4.60 -1.69 3.40; H18 3.13 -2.66 3.80; H19 3.57 -1.26 4.79; C20 2.70 -0.73 2.93; O21 1.45 -0.85 3.13; C22 3.34 0.25 2.09; H23 4.41 0.33 2.33; C24 2.69 1.57 1.95; C25 3.16 2.63 2.93; H26 2.99 2.27 3.96; H27 4.24 2.83 2.81; H28 2.61 3.56 2.80; O29 1.34 1.61 1.71; C30 -1.10 1.41 0.76; O31 -1.54 2.51 1.09; C32 -0.90 0.77 3.14; O33 -1.49 1.22 4.03; Ru(s) -1.01 0.41 -0.90; Ru(s) -2.27 -1.81 -0.28; Ru(s) -0.98 -4.16 -0.26; Ru(s) 1.62 -4.35 -0.96; Ru(s) 0.31 -1.94 -1.13; Ru(s) 3.53 -0.26 -0.09; Ru(s) 2.32 2.20 -0.07; Ru(s) -2.32 2.82 -1.04; H(l) 2.26 5.31 1.81; H(l) -0.03 -6.67 2.29; H(l) 5.70 -2.41 1.61"}}, "notes": ["The two faces' tops are bound in unlike ways, so their difference includes a change of path.", "In RPBE the reactant lies above the free molecule at this structure, so barriers and rates from that state mean little there."], "doubts": ["The barrier to getting through the layer from the gas has no estimate here, and may be what limits this step.", "Some of these results are doubtful; see the notes after them."], "notes_on_the_results": {"doubts": ["In rev-vdW-DF2 1 of 5 starts of Ru(acac)2(CO)2* on the clean face didn't stay as they were. The lowest of those became Ru(acac)2(CO)* + CO*, 0.40 eV below the given state, which may be short-lived."]}, "run_times": ["a search for a fragment's layers with the learned potential PET-MAD (200 atoms): 6,377 s on 16 vCPUs (Intel Xeon).", "anneals by molecular dynamics, and relaxations with a learned potential, and not DFT (128 atoms): 103 s on one shared H100.", "relaxations with a learned potential, and not DFT (128 atoms): 2 s on one shared H100.", "rev-vdW-DF2 relaxation of a slab in our DFT code, 4 runs (128 atoms): 196 to 551 s each on 16 vCPUs (AMD EPYC, Intel Xeon).", "rev-vdW-DF2 single point on a slab in our DFT code, with a search for lower electronic states, 4 runs (128 to 161 atoms): 173 to 1,949 s each on 16 vCPUs (AMD EPYC, Intel Xeon).", "a search for a fragment's poses with the learned potential PET-MAD (133 atoms): 3,093 s on 16 vCPUs (AMD EPYC).", "a search for a step's saddles with the learned potential PET-MAD, 3 runs (133 to 161 atoms): 951 to 4,206 s each on 16 vCPUs (AMD EPYC, Intel Xeon).", "a search for a fragment's poses among spectators with the learned potential PET-MAD (161 atoms): 3,377 s on 16 vCPUs (AMD EPYC).", "rev-vdW-DF2 search for a saddle and its ends in our DFT code, with the learned potential PET-MAD choosing the steps, 2 runs (161 atoms): 1,776 to 5,437 s each on 16 vCPUs (AMD EPYC, Intel Xeon).", "r²SCAN+rVV10 single point on a slab in our DFT code, with a search for lower electronic states, 2 runs (128 to 161 atoms): 773 to 937 s each on 16 vCPUs (Intel Xeon).", "optB88-vdW single point on a slab in our DFT code, with a search for lower electronic states, 2 runs (128 to 161 atoms): 90 to 288 s each on 16 vCPUs (AMD EPYC, Intel Xeon).", "RPBE single point on a slab in our DFT code, with a search for lower electronic states, 2 runs (128 to 161 atoms): 240 to 307 s each on 16 vCPUs (Intel Xeon).", "rev-vdW-DF2 force constants of an adsorbate by finite differences in our DFT code, 6 runs (161 atoms): 1,248 to 4,898 s each on 16 vCPUs (AMD EPYC, Intel Xeon)."]}